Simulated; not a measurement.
{"material": "PbTiO₃/AgNbO₃ on AgNbO₃(001)", "family": "junctions of perovskite oxides", "design": {"substrate": "AgNbO3", "face": "001", "first": "PbTiO3", "second": "AgNbO3"}, "junction": "PbTiO₃/AgNbO₃ on AgNbO₃(001)", "structure": "perovskite", "substrate": "AgNbO₃", "face": "(001)", "method": {"program": "dft", "version": "0.2.0 for most permittivities and relaxations of superlattices", "settings": "PAW at 520 eV. Each layer is relaxed in r²SCAN as a strained bulk crystal. Its band edges are those of a dielectric-dependent hybrid, which is PBE0 with its share of exact exchange set once to the inverse of the layer's electronic permittivity in r²SCAN. r²SCAN adds the shifts from a finer k-mesh and from spin–orbit coupling. The potentials at the atoms of an r²SCAN superlattice line up the two layers, whose middles are held while the interfaces relax, and the barriers are the mean of its two interfaces'."}, "check_against_measurements": {"summary": "The barrier for holes was compared with five measured junctions (Schafranek et al., 2011; Treske et al., 2015; Baniecki et al., 2017; Kim et al., 2019; Hoffmann et al., 2026), which are too few for a verdict. Two of the five are photoemission values that their authors think 0.3 and 0.4 eV too small, and two more junctions were left out since laboratories disagree. Its mean error was 0.58 eV in a value, more than the measured values' mean size of 0.34 eV, and 0.43 eV in a change between two junctions, which beats predicting no change (0.73 eV) only through one of the five. Two barriers calculated as 1.1 eV were measured as 0.16 and 0.30 eV, and one calculated as −0.54 eV as 0.15 eV. HSE06, which hadn't been chosen beforehand, did better on the same five, with 0.37 eV in a value and 0.16 eV in a change. The barrier for electrons did worse than predicting no change, with a mean error of 1.2 eV on six junctions, whose values were derived from valence offsets and gaps, or from tunnelling fits that their authors call underestimates (Kim et al., 2017 and 2019; Cho et al., 2021). Alloys and the gaps are unchecked.", "properties": {"barrier for holes": {"bar": "missed, with too few cases, an error in a change of 0.43 eV, against a bar of 0.35 and 0.73 for predicting no change, and an error in a value of 0.58 eV, against a bar of 0.17", "least_change_taken_as_resolved": "0.75 eV"}}, "failed": {"barrier for electrons": "an error in a change of 0.83 eV, against a bar of 0.13 and 0.27 for predicting no change"}}, "warnings": "An alloy is one small ordered cell, the interfaces are undoped, and the atoms don't vibrate. Whether a layer could be grown, or would relax its strain, separate or take another structure, is untested. Each bulk layer keeps a centre of inversion, so a ferroelectric is calculated unpolarised. The superlattice's free planes can polarise. In five junctions with a titanate, barring their moves in the plane changed the r²SCAN line-up by up to 0.05 eV. Relaxed in the DFT code's r²SCAN, eleven alloys' lattice constants lay from 0.1% below to 0.8% above the interpolated ones, so an alloy's strains can be out by that much. Two B cations in equal amounts are in rock-salt order, whose gap may be far from a random alloy's. The layers share an AO plane at one interface and a BO₂ plane at the other, and the barriers are the mean of the two. Those planes leave no charge even where the cations' valences differ, so any electron gas is left out.", "definitions": "The barrier for electrons is the second layer's conduction edge less the first's, and that for holes is the first's valence edge less the second's. Of the four methods, the last is the result, and the only one that the check against measurements speaks of. The substrate only sets the lattice in the plane. Strain is positive under tension, against a lattice that in an alloy is interpolated linearly between calculated ones.", "barriers_from_the_first_layer_into_the_second_eV": {"r²SCAN": {"electrons": -0.398, "holes": 0.073}, "HSE06": {"electrons": -0.621, "holes": 0.497}, "dielectric-dependent hybrid": {"electrons": -0.494, "holes": 0.327}, "that hybrid with spin–orbit coupling": {"electrons": -0.454, "holes": 0.256}}, "calculated_alignment": "staggered (type II)", "layers": [{"material": "PbTiO₃", "is_an_ordered_model_of_an_alloy": false, "strains_along_the_cell_vectors_in_the_plane_percent": [-0.16, -0.16], "principal_strains_in_the_plane_percent": [-0.16, -0.16], "strain_along_the_growth_percent": 0.09, "mean_bonds_A": {"Ti–O": 1.968}, "mean_B_O_B_angles_degrees": {"in the plane": 175.2, "across the plane": 173.3}, "electronic_permittivity_r2scan": 7.58, "share_of_exact_exchange": 0.132, "orbitals_of_the_edges_r2scan": {"valence": {"O 2p": 0.734, "Pb 6s": 0.265}, "conduction": {"Ti 3d": 0.999}}, "gap_eV": {"r²SCAN": 1.865, "HSE06": 2.675, "dielectric-dependent hybrid": 2.495, "that hybrid with spin–orbit coupling": 2.46}, "structure_before_relaxing_A": {"symbols": ["O", "O", "O", "O", "O", "O", "O", "O", "O", "O", "O", "O", "Ti", "Ti", "Ti", "Ti", "Pb", "Pb", "Pb", "Pb"], "cell": [[5.555, 0.0, 0.0], [0.0, 5.555, 0.0], [0.0, 0.0, 7.876647]], "positions": [[1.249875, 1.527625, -0.196908], [4.027375, 1.249875, 0.196908], [1.527625, 4.305125, -0.196908], [4.305125, 4.027375, 0.196908], [0.277761, 0.0, 1.969162], [2.499739, 2.7775, 1.969162], [1.249875, 1.527625, 4.135232], [4.027375, 1.249875, 3.741415], [1.527625, 4.305125, 4.135232], [4.305125, 4.027375, 3.741415], [-0.277761, 0.0, 5.907485], [3.055261, 2.7775, 5.907485], [0.0, 0.0, 0.0], [2.7775, 2.7775, 0.0], [0.0, 0.0, 3.938323], [2.7775, 2.7775, 3.938323], [2.7775, 0.0, 1.969162], [0.0, 2.7775, 1.969162], [2.7775, 0.0, 5.907485], [0.0, 2.7775, 5.907485]]}, "structure_after_relaxing_A": {"symbols": ["O", "O", "O", "O", "O", "O", "O", "O", "O", "O", "O", "O", "Ti", "Ti", "Ti", "Ti", "Pb", "Pb", "Pb", "Pb"], "cell": [[5.555, 0.0, 0.0], [0.0, 5.555, 0.0], [0.0, 0.0, 7.876065]], "positions": [[1.383643, 1.393867, 7.793736], [4.161143, 1.383633, 0.082329], [1.393857, 4.171367, 7.793736], [4.171357, 4.161133, 0.082329], [0.11463, 0.000285, 1.969016], [2.66287, 2.777785, 1.969016], [1.383643, 1.393867, 4.020361], [4.161143, 1.383633, 3.855703], [1.393857, 4.171367, 4.020361], [4.171357, 4.161133, 3.855703], [5.44037, -0.000285, 5.907048], [2.89213, 2.777215, 5.907048], [0.0, -0.0, 0.0], [2.7775, 2.7775, 0.0], [0.0, -0.0, 3.938032], [2.7775, 2.7775, 3.938032], [2.780663, -0.000348, 1.969016], [-0.003163, 2.777152, 1.969016], [2.774337, 0.000348, 5.907048], [0.003163, 2.777848, 5.907048]]}}, {"material": "AgNbO₃", "is_an_ordered_model_of_an_alloy": false, "strains_along_the_cell_vectors_in_the_plane_percent": [0.0, 0.0], "principal_strains_in_the_plane_percent": [-0.0, -0.0], "strain_along_the_growth_percent": 0.13, "mean_bonds_A": {"Nb–O": 1.994}, "mean_B_O_B_angles_degrees": {"in the plane": 159.8, "across the plane": 162.0}, "electronic_permittivity_r2scan": 7.18, "share_of_exact_exchange": 0.139, "orbitals_of_the_edges_r2scan": {"valence": {"O 2p": 0.429, "Ag 4d": 0.57}, "conduction": {"Nb 4d": 0.999}}, "gap_eV": {"r²SCAN": 1.54, "HSE06": 2.551, "dielectric-dependent hybrid": 2.328, "that hybrid with spin–orbit coupling": 2.263}, "structure_before_relaxing_A": {"symbols": ["O", "O", "O", "O", "O", "O", "O", "O", "O", "O", "O", "O", "Nb", "Nb", "Nb", "Nb", "Ag", "Ag", "Ag", "Ag"], "cell": [[5.555, 0.0, 0.0], [0.0, 5.555, 0.0], [0.0, 0.0, 7.856]], "positions": [[1.249875, 1.527625, -0.196399], [4.027375, 1.249875, 0.196399], [1.527625, 4.305125, -0.196399], [4.305125, 4.027375, 0.196399], [0.277752, 0.0, 1.964], [2.499748, 2.7775, 1.964], [1.249875, 1.527625, 4.124399], [4.027375, 1.249875, 3.731601], [1.527625, 4.305125, 4.124399], [4.305125, 4.027375, 3.731601], [-0.277752, 0.0, 5.892], [3.055252, 2.7775, 5.892], [0.0, 0.0, 0.0], [2.7775, 2.7775, 0.0], [0.0, 0.0, 3.928], [2.7775, 2.7775, 3.928], [2.7775, 0.0, 1.964], [0.0, 2.7775, 1.964], [2.7775, 0.0, 5.892], [0.0, 2.7775, 5.892]]}, "structure_after_relaxing_A": {"symbols": ["O", "O", "O", "O", "O", "O", "O", "O", "O", "O", "O", "O", "Nb", "Nb", "Nb", "Nb", "Ag", "Ag", "Ag", "Ag"], "cell": [[5.555, 0.0, 0.0], [0.0, 5.555, 0.0], [0.0, 0.0, 7.865881]], "positions": [[1.192891, 1.581412, 7.648283], [3.970391, 1.196088, 0.217598], [1.584609, 4.358912, 7.648283], [4.362109, 3.973588, 0.217598], [0.306231, 0.05318, 1.96647], [2.471269, 2.83068, 1.96647], [1.192891, 1.581412, 4.150538], [3.970391, 1.196088, 3.715343], [1.584609, 4.358912, 4.150538], [4.362109, 3.973588, 3.715343], [5.248769, -0.05318, 5.899411], [3.083731, 2.72432, 5.899411], [0.0, -0.0, 0.0], [2.7775, 2.7775, 0.0], [0.0, -0.0, 3.932941], [2.7775, 2.7775, 3.932941], [2.779173, -0.045873, 1.96647], [-0.001673, 2.731627, 1.96647], [2.775827, 0.045873, 5.899411], [0.001673, 2.823373, 5.899411]]}}], "superlattice": {"thicknesses_A": {"AgNbO₃": 21.6, "PbTiO₃": 25.6}, "atoms_held": [1, 3, 6, 8, 11, 14, 17, 20, 23, 26, 29, 31, 34, 36, 39, 42, 45, 48, 51, 53, 56, 59, 63, 66, 70, 73, 76, 79, 82, 85, 89, 92, 95, 98, 102, 105, 108, 111, 115, 118], "structure_before_relaxing_A": {"symbols": ["O", "O", "O", "O", "O", "O", "O", "O", "O", "O", "O", "O", "O", "O", "O", "O", "O", "O", "O", "O", "O", "O", "O", "O", "O", "O", "O", "O", "O", "O", "O", "O", "O", "Nb", "Nb", "Nb", "Nb", "Nb", "Nb", "Nb", "Nb", "Nb", "Nb", "Nb", "Ag", "Ag", "Ag", "Ag", "Ag", "Ag", "Ag", "Ag", "Ag", "Ag", "Ag", "O", "O", "O", "O", "O", "O", "O", "O", "O", "O", "O", "O", "O", "O", "O", "O", "O", "O", "O", "O", "O", "O", "O", "O", "O", "O", "O", "O", "O", "O", "O", "O", "O", "O", "O", "O", "O", "O", "O", "Ti", "Ti", "Ti", "Ti", "Ti", "Ti", "Ti", "Ti", "Ti", "Ti", "Ti", "Ti", "Ti", "Pb", "Pb", "Pb", "Pb", "Pb", "Pb", "Pb", "Pb", "Pb", "Pb", "Pb", "Pb", "Pb"], "cell": [[5.555, 0.0, 0.0], [0.0, 5.555, 0.0], [0.0, 0.0, 47.228384]], "positions": [[1.192891, 1.581412, 47.010786], [1.192891, 1.581412, 7.648283], [1.192891, 1.581412, 15.514164], [3.970391, 1.196088, 8.083479], [3.970391, 1.196088, 15.94936], [1.584609, 4.358912, 47.010786], [1.584609, 4.358912, 7.648283], [1.584609, 4.358912, 15.514164], [4.362109, 3.973588, 8.083479], [4.362109, 3.973588, 15.94936], [0.306231, 0.05318, 1.96647], [0.306231, 0.05318, 9.832351], [0.306231, 0.05318, 17.698232], [2.471269, 2.83068, 1.96647], [2.471269, 2.83068, 9.832351], [2.471269, 2.83068, 17.698232], [1.192891, 1.581412, 4.150538], [1.192891, 1.581412, 12.016419], [1.192891, 1.581412, 19.8823], [3.970391, 1.196088, 3.715343], [3.970391, 1.196088, 11.581224], [3.970391, 1.196088, 19.447105], [1.584609, 4.358912, 4.150538], [1.584609, 4.358912, 12.016419], [1.584609, 4.358912, 19.8823], [4.362109, 3.973588, 3.715343], [4.362109, 3.973588, 11.581224], [4.362109, 3.973588, 19.447105], [5.248769, 5.50182, 5.899411], [5.248769, 5.50182, 13.765292], [3.083731, 2.72432, 5.899411], [3.083731, 2.72432, 13.765292], [3.083731, 2.72432, 21.631173], [0.0, 0.0, -0.0], [0.0, 0.0, 7.865881], [0.0, 0.0, 15.731762], [2.7775, 2.7775, 7.865881], [2.7775, 2.7775, 15.731762], [0.0, 0.0, 3.932941], [0.0, 0.0, 11.798822], [0.0, 0.0, 19.664703], [2.7775, 2.7775, 3.932941], [2.7775, 2.7775, 11.798822], [2.7775, 2.7775, 19.664703], [2.779173, 5.509127, 1.96647], [2.779173, 5.509127, 9.832351], [2.779173, 5.509127, 17.698232], [5.553327, 2.731627, 1.96647], [5.553327, 2.731627, 9.832351], [5.553327, 2.731627, 17.698232], [2.775827, 0.045873, 5.899411], [2.775827, 0.045873, 13.765292], [0.001673, 2.823373, 5.899411], [0.001673, 2.823373, 13.765292], [0.001673, 2.823373, 21.631173], [1.383643, 1.393867, 23.51786], [1.383643, 1.393867, 31.393925], [1.383643, 1.393867, 39.26999], [4.161143, 1.383633, 23.682518], [4.161143, 1.383633, 31.558583], [4.161143, 1.383633, 39.434648], [4.161143, 1.383633, 0.082329], [1.393857, 4.171367, 23.51786], [1.393857, 4.171367, 31.393925], [1.393857, 4.171367, 39.26999], [4.171357, 4.161133, 23.682518], [4.171357, 4.161133, 31.558583], [4.171357, 4.161133, 39.434648], [4.171357, 4.161133, 0.082329], [0.11463, 0.000285, 25.569205], [0.11463, 0.000285, 33.44527], [0.11463, 0.000285, 41.321335], [2.66287, 2.777785, 25.569205], [2.66287, 2.777785, 33.44527], [2.66287, 2.777785, 41.321335], [1.383643, 1.393867, 27.62055], [1.383643, 1.393867, 35.496615], [1.383643, 1.393867, 43.37268], [4.161143, 1.383633, 27.455892], [4.161143, 1.383633, 35.331957], [4.161143, 1.383633, 43.208022], [1.393857, 4.171367, 27.62055], [1.393857, 4.171367, 35.496615], [1.393857, 4.171367, 43.37268], [4.171357, 4.161133, 27.455892], [4.171357, 4.161133, 35.331957], [4.171357, 4.161133, 43.208022], [5.44037, 5.554715, 21.631172], [5.44037, 5.554715, 29.507237], [5.44037, 5.554715, 37.383302], [5.44037, 5.554715, 45.259367], [2.89213, 2.777215, 29.507237], [2.89213, 2.777215, 37.383302], [2.89213, 2.777215, 45.259367], [0.0, 0.0, 23.600189], [0.0, 0.0, 31.476254], [0.0, 0.0, 39.352319], [2.7775, 2.7775, 23.600189], [2.7775, 2.7775, 31.476254], [2.7775, 2.7775, 39.352319], [2.7775, 2.7775, 0.0], [0.0, 0.0, 27.538221], [0.0, 0.0, 35.414286], [0.0, 0.0, 43.290351], [2.7775, 2.7775, 27.538221], [2.7775, 2.7775, 35.414286], [2.7775, 2.7775, 43.290351], [2.780663, 5.554652, 25.569205], [2.780663, 5.554652, 33.44527], [2.780663, 5.554652, 41.321335], [5.551837, 2.777152, 25.569205], [5.551837, 2.777152, 33.44527], [5.551837, 2.777152, 41.321335], [2.774337, 0.000348, 21.631172], [2.774337, 0.000348, 29.507237], [2.774337, 0.000348, 37.383302], [2.774337, 0.000348, 45.259367], [0.003163, 2.777848, 29.507237], [0.003163, 2.777848, 37.383302], [0.003163, 2.777848, 45.259367]]}, "structure_after_relaxing_A": {"symbols": ["O", "O", "O", "O", "O", "O", "O", "O", "O", "O", "O", "O", "O", "O", "O", "O", "O", "O", "O", "O", "O", "O", "O", "O", "O", "O", "O", "O", "O", "O", "O", "O", "O", "Nb", "Nb", "Nb", "Nb", "Nb", "Nb", "Nb", "Nb", "Nb", "Nb", "Nb", "Ag", "Ag", "Ag", "Ag", "Ag", "Ag", "Ag", "Ag", "Ag", "Ag", "Ag", "O", "O", "O", "O", "O", "O", "O", "O", "O", "O", "O", "O", "O", "O", "O", "O", "O", "O", "O", "O", "O", "O", "O", "O", "O", "O", "O", "O", "O", "O", "O", "O", "O", "O", "O", "O", "O", "O", "O", "Ti", "Ti", "Ti", "Ti", "Ti", "Ti", "Ti", "Ti", "Ti", "Ti", "Ti", "Ti", "Ti", "Pb", "Pb", "Pb", "Pb", "Pb", "Pb", "Pb", "Pb", "Pb", "Pb", "Pb", "Pb", "Pb"], "cell": [[5.555, 0.0, 0.0], [0.0, 5.555, 0.0], [0.0, 0.0, 47.228384]], "positions": [[1.503683, 1.353315, 47.067148], [1.192891, 1.581412, 7.648283], [1.158195, 1.616643, 15.500557], [3.970391, 1.196088, 8.083479], [3.925794, 1.130618, 15.901538], [1.288329, 4.119372, 47.066629], [1.584609, 4.358912, 7.648283], [1.600621, 4.370501, 15.546155], [4.362109, 3.973588, 8.083479], [4.385246, 3.935139, 15.96028], [0.277969, 0.047292, 2.007198], [0.306231, 0.05318, 9.832351], [0.235071, 0.1039, 17.684589], [2.500735, 2.830224, 1.981344], [2.471269, 2.83068, 9.832351], [2.491399, 2.749236, 17.686628], [1.165694, 1.621474, 4.157314], [1.192891, 1.581412, 12.016419], [1.139326, 1.623004, 19.894183], [3.938235, 1.12352, 3.730761], [3.970391, 1.196088, 11.581224], [3.887439, 1.126461, 19.541059], [1.634736, 4.389425, 4.157695], [1.584609, 4.358912, 12.016419], [1.602144, 4.395474, 19.743587], [4.429186, 3.916919, 3.727552], [4.362109, 3.973588, 11.581224], [4.381941, 3.93982, 19.461943], [5.237999, 5.49015, 5.908455], [5.248769, 5.50182, 13.765292], [3.074544, 2.72175, 5.903368], [3.083731, 2.72432, 13.765292], [2.954781, 2.771103, 21.60956], [0.005233, -0.074084, 0.099764], [0.0, 0.0, 7.865881], [0.152228, 0.033871, 15.699706], [2.7775, 2.7775, 7.865881], [2.941221, 2.742329, 15.752802], [0.183583, 0.023527, 4.009945], [0.0, 0.0, 11.798822], [0.00198, 0.153828, 19.659739], [2.968088, 2.735808, 3.890302], [2.7775, 2.7775, 11.798822], [2.815822, 2.921552, 19.648635], [2.815882, 5.495524, 1.943863], [2.779173, 5.509127, 9.832351], [2.788181, 5.512892, 17.67708], [5.612837, 2.774527, 1.917681], [5.553327, 2.731627, 9.832351], [5.639589, 2.82344, 17.706985], [2.816268, 0.021452, 5.925978], [2.775827, 0.045873, 13.765292], [0.038122, 2.85107, 5.915609], [0.001673, 2.823373, 13.765292], [0.053022, 2.886962, 21.775989], [1.296775, 1.4155, 23.47777], [1.383643, 1.393867, 31.393925], [1.370915, 1.460261, 39.270416], [4.047193, 1.308849, 23.665591], [4.161143, 1.383633, 31.558583], [4.179767, 1.451007, 39.420798], [4.305241, 1.618304, 0.133959], [1.373873, 4.182481, 23.573632], [1.393857, 4.171367, 31.393925], [1.40656, 4.239846, 39.269469], [4.133201, 4.146602, 23.709184], [4.171357, 4.161133, 31.558583], [4.157375, 4.229626, 39.416876], [4.013101, 4.378595, 0.12583], [-0.000361, -0.010794, 25.565009], [0.11463, 0.000285, 33.44527], [0.104084, 0.096593, 41.323638], [2.629019, 2.704396, 25.566579], [2.66287, 2.777785, 33.44527], [2.677206, 2.88265, 41.320139], [1.34752, 1.367193, 27.622027], [1.383643, 1.393867, 35.496615], [1.381012, 1.461415, 43.367742], [4.102701, 1.349773, 27.49721], [4.161143, 1.383633, 35.331957], [4.198789, 1.481946, 43.208446], [1.3078, 4.111346, 27.582274], [1.393857, 4.171367, 35.496615], [1.396988, 4.243272, 43.370578], [4.111983, 4.158265, 27.478525], [4.171357, 4.161133, 35.331957], [4.141671, 4.259551, 43.213178], [5.36117, 5.455769, 21.610626], [5.417412, 5.515185, 29.508358], [5.44037, 5.554715, 37.383302], [5.403076, 5.669242, 45.268546], [2.814673, 2.754808, 29.506175], [2.89213, 2.777215, 37.383302], [2.932672, 2.883754, 45.264201], [0.081091, 0.067792, 23.597438], [0.0, 0.0, 31.476254], [-0.004553, -0.089747, 39.338949], [2.863025, 2.872039, 23.606792], [2.7775, 2.7775, 31.476254], [2.780261, 2.685663, 39.356274], [2.770443, 2.671782, 0.08412], [0.089843, 0.058865, 27.544403], [0.0, 0.0, 35.414286], [-0.005931, -0.106224, 43.274777], [2.870949, 2.83484, 27.543386], [2.7775, 2.7775, 35.414286], [2.778361, 2.665179, 43.319874], [2.960876, 5.699006, 25.586652], [2.780663, 5.554652, 33.44527], [2.767631, 5.341054, 41.315551], [5.72934, 2.921443, 25.548731], [5.551837, 2.777152, 33.44527], [5.561211, 2.572869, 41.315638], [2.848676, 0.158947, 21.795076], [2.887787, 0.088812, 29.512678], [2.774337, 0.000348, 37.383302], [2.782167, -0.204165, 45.238541], [0.129298, 2.865313, 29.512572], [0.003163, 2.777848, 37.383302], [-0.029242, 2.590945, 45.241475]]}}, "run_times": ["r²SCAN relaxation of a strained layer in the DFT code, 4 runs (20 atoms): 25 to 41 s each on 16 vCPUs (AMD EPYC, Intel Xeon).", "r²SCAN bands and permittivity of a strained layer in the DFT code, 2 runs (20 atoms): 59 to 60 s each on 16 vCPUs (AMD EPYC).", "r²SCAN, HSE06, dielectric-dependent hybrid and spin–orbit levels of a strained layer in the DFT code, 2 runs (20 atoms): 90 to 115 s each on 16 vCPUs (AMD EPYC).", "r²SCAN relaxation of the superlattice (120 atoms): 422 s on 16 vCPUs (AMD EPYC)."]}